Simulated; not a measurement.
{"material": "amorphous SiO₂/largely crystalline HfO₂ with an oxide layer of 75% Al and 25% Ge", "family": "dipole layers between amorphous silica and largely crystalline hafnia", "design": {"dopant": "Ge", "codopant": "Al", "share": 75}, "added_cations_1e14_per_cm2": {"Al": 5.44, "Ge": 1.81}, "method": "Learned potentials made this structure. NEP89 quenched the two films, and PET-MAD relaxed them, and then, with every mass set to 25 u, melted the middle of the stack at 5000 K, held it at 3200 K for 4.5 ps, cooled it to 1400 K in 9 ps and then to 100 K, and relaxed it. r²SCAN at 500 eV (PAW, Γ point, dipole correction) then relaxed it for up to 12 steps, towards 0.12 eV/Å. Atoms tagged 0 stayed where the potentials put them, and those tagged 2 moved as one body. The undoped stacks' and crystalline oxides' values were calculated beforehand in the DFT code, with the same PAW files. A threshold shift is the vacuum step of a blank, which is the same stack with a layer of HfO₂, less this stack's.", "check_against_measurements": "This method missed its check: for six elements, differences between mean shifts were 0.32 V off, where 0.25 was allowed and predicting no change gives 0.44. That supports a large change's direction, and not its size. The other quantities are unchecked. Measured with Al alone, in other stacks: +40 mV for each 10¹⁴/cm² (Suarez-Segovia et al., IEEE Electron Device Letters), and +0.12 V for 0.56 nm of its oxide (Zheng et al., IEEE Transactions on Electron Devices, 2022). No measured shift was compared for Ge.", "limits": "There is no silicon channel, gate metal or fixed charge, and the layer was put at the interface by hand. The potentials have no explicit long-range electrostatics. PET-MAD's energies favour large dipoles more than r²SCAN's do, so it probably exaggerates differences between layers. The slab's free faces can set its gap. The melt's height is fixed by an assumed volume for each oxide, which the added thickness mostly repeats.", "note": "This is one small glass. Its step scatters from glass to glass by 0.6 to 1.2 V, depending on the layer, so only the mean of many is a prediction. A state's shares are as the DFT code divides it among the atoms, and another division would give other shares.", "zero_of_the_shifts": "The blank only adds HfO₂ to HfO₂, which should shift nothing, yet its vacuum step lies 0.26 ± 0.05 V from that of the stack with no layer, for an unknown cause. So the zero of these shifts is unsure by about that much, and those from the blank were mostly more negative than the measured ones.", "threshold_shift_of_all_cells_V": {"mean": 0.224, "standard_error": 0.083, "cells": 125, "mean_from_the_stack_with_no_layer": 0.476}, "r2SCAN": {"vacuum_step_hafnia_less_silica_eV": -1.768, "slab_gap_eV": 4.203, "highest_filled_state_shares": {"O": 0.95, "Si": 0.01, "Hf": 0.03, "Al": 0.01, "Ge": 0.0}, "lowest_empty_state_shares": {"O": 0.54, "Si": 0.0, "Hf": 0.31, "Al": 0.04, "Ge": 0.11}, "threshold_shift_V": 0.677, "largest_force_left_eV_per_angstrom": 0.08, "dopants": {"Al": {"effective_coordination_number": 4.0, "oxygen_bond_angstrom": 1.776, "share_of_its_oxygens_on_Si": 0.44, "share_of_its_oxygens_on_Hf": 0.5}, "Ge": {"effective_coordination_number": 3.95, "oxygen_bond_angstrom": 1.757, "share_of_its_oxygens_on_Si": 0.0, "share_of_its_oxygens_on_Hf": 0.86}}, "Si_O_Si_bridges": 43, "oxygens_on_one_Si": 10, "O_O_bonds": 0}, "structure_from_the_learned_potentials": {"cell_angstrom": [10.5, 10.5, 29.0], "elements": "O O O Si O O Si Si O O O O O O Si O O Si Si O O O Si O O Si Si Si Si O O O Si Si O O O O O O O O O Si O Si O O O O O O Si Si Si O Si O Si O Si O O Si O Si Si O O O O O O O Hf Hf O O O Hf O O O Hf O Hf Hf O O O O Hf O Hf O O Hf O Hf O Hf O O Hf O Hf O O O O O O Hf O O O O Hf Hf Hf O O O O O Hf O Hf O O O Hf Hf Hf O O Hf O Hf O O O O O Al O O Ge O Al O O O O O Al Al O Ge O Al O Al O O", "tags": "010101000100110001111001111100000010100001110011001100111000000011110011212111122111122221111111211112222122122221112211222111121211211221221121111111111111111111111", "positions_angstrom": [[1.491, 1.993, 9.07], [2.171, 4.351, 10.209], [9.067, 2.102, 5.565], [6.975, 2.459, 14.013], [9.126, 8.83, 7.722], [5.921, 5.642, 13.265], [10.117, 4.784, 8.446], [3.852, 3.66, 6.734], [1.049, 8.034, 7.789], [4.85, 8.514, 10.432], [8.272, 7.332, 5.722], [5.706, 0.946, 8.292], [7.458, 2.211, 9.955], [0.395, 10.139, 9.212], [5.2, 6.271, 7.348], [8.322, 10.027, 5.527], [3.523, 3.583, 8.294], [0.64, 0.973, 10.09], [2.342, 5.706, 11.038], [1.004, 5.627, 11.989], [7.424, 7.727, 10.815], [2.605, 4.09, 5.821], [10.39, 8.672, 8.725], [1.479, 0.737, 11.45], [9.166, 6.384, 12.286], [8.472, 2.396, 11.241], [6.323, 8.931, 10.977], [10.024, 5.104, 11.567], [1.323, 4.971, 6.196], [8.034, 4.657, 5.918], [4.728, 7.453, 6.342], [4.507, 6.543, 8.796], [7.152, 0.854, 9.043], [3.943, 8.838, 6.638], [2.516, 7.149, 10.249], [4.949, 4.838, 6.644], [9.999, 5.08, 9.977], [9.481, 3.463, 7.742], [6.614, 1.457, 5.846], [8.233, 0.871, 7.824], [0.058, 4.29, 5.456], [7.02, 10.115, 10.069], [2.748, 2.129, 13.457], [3.794, 7.823, 9.444], [1.112, 4.947, 7.824], [1.286, 8.006, 6.176], [9.728, 1.526, 10.681], [3.496, 2.155, 10.802], [4.82, 10.1, 6.211], [6.773, 6.34, 7.609], [9.224, 3.753, 11.872], [9.953, 7.963, 10.17], [9.26, 3.594, 6.125], [5.319, 1.043, 6.701], [2.734, 2.97, 9.584], [3.68, 5.047, 14.613], [2.912, 1.214, 12.079], [9.29, 6.03, 7.807], [9.034, 8.709, 6.098], [0.013, 8.662, 5.448], [8.076, 6.075, 6.725], [2.578, 8.879, 5.788], [1.52, 6.485, 5.699], [8.101, 0.973, 6.201], [6.106, 9.176, 12.534], [4.359, 5.91, 13.308], [8.902, 7.893, 11.427], [8.963, 9.004, 12.589], [3.565, 8.89, 8.217], [4.25, 2.17, 6.305], [3.662, 10.365, 12.477], [7.534, 2.088, 12.516], [7.039, 5.428, 22.845], [0.126, 2.939, 18.432], [4.327, 5.665, 22.945], [4.92, 8.91, 19.296], [8.665, 4.451, 17.6], [5.596, 3.694, 19.517], [7.673, 9.068, 15.609], [4.444, 1.762, 22.985], [8.351, 0.314, 22.987], [7.362, 1.093, 14.804], [9.249, 0.217, 18.007], [8.608, 2.467, 18.669], [4.004, 3.623, 17.651], [7.109, 7.356, 22.159], [1.545, 3.621, 21.376], [5.406, 7.378, 23.378], [0.125, 3.545, 22.964], [3.36, 6.081, 17.406], [5.547, 7.003, 18.818], [5.159, 2.021, 18.47], [2.166, 7.572, 15.897], [3.635, 2.892, 15.029], [8.388, 1.366, 20.51], [3.501, 9.495, 20.799], [9.702, 9.136, 22.78], [3.054, 1.246, 18.958], [4.263, 5.297, 19.08], [0.933, 10.112, 19.576], [10.287, 4.101, 16.359], [8.168, 8.114, 23.552], [8.454, 6.238, 21.014], [9.317, 5.165, 22.539], [5.834, 2.012, 21.552], [6.105, 0.159, 16.012], [2.858, 2.172, 21.903], [5.038, 5.452, 21.13], [5.697, 0.29, 19.597], [2.473, 5.078, 22.382], [3.122, 0.054, 23.144], [8.626, 9.069, 21.07], [6.529, 3.934, 21.397], [9.516, 2.219, 16.184], [0.457, 8.676, 17.442], [6.004, 9.216, 17.532], [10.4, 6.825, 23.025], [4.317, 8.992, 22.614], [9.664, 8.97, 19.154], [2.104, 2.893, 18.075], [4.774, 3.712, 23.459], [5.635, 0.073, 23.105], [8.162, 3.352, 22.443], [3.153, 8.97, 18.135], [0.233, 7.355, 19.696], [9.324, 5.618, 19.19], [2.772, 6.69, 19.878], [9.529, 1.857, 22.322], [7.498, 3.837, 14.694], [0.35, 0.408, 22.932], [6.958, 1.832, 17.691], [1.767, 7.105, 18.115], [6.971, 0.172, 21.479], [6.974, 7.571, 16.866], [4.542, 1.481, 16.493], [3.02, 7.406, 22.84], [1.831, 0.276, 21.411], [10.315, 10.099, 15.205], [1.437, 6.883, 21.633], [5.942, 8.826, 21.212], [0.54, 1.892, 20.909], [0.154, 5.113, 20.881], [0.979, 8.852, 21.748], [8.453, 7.44, 18.326], [6.655, 5.364, 14.808], [1.78, 3.374, 16.149], [8.162, 3.978, 19.96], [2.118, 10.343, 18.317], [5.348, 2.66, 14.103], [8.915, 9.21, 14.338], [0.46, 5.606, 17.738], [2.54, 4.063, 19.663], [10.29, 4.945, 14.63], [7.962, 6.447, 15.238], [1.432, 0.813, 17.006], [0.72, 8.497, 15.693], [3.693, 6.592, 15.704], [3.662, 5.539, 11.932], [10.172, 0.697, 16.579], [5.568, 6.36, 15.968], [4.581, 9.189, 13.377], [4.003, 7.427, 13.851], [9.369, 6.295, 14.204], [4.835, 9.711, 14.992], [10.084, 7.812, 14.593]]}, "structure_after_r2SCAN": {"cell_angstrom": [10.5, 10.5, 29.0], "elements": "O O O Si O O Si Si O O O O O O Si O O Si Si O O O Si O O Si Si Si Si O O O Si Si O O O O O O O O O Si O Si O O O O O O Si Si Si O Si O Si O Si O O Si O Si Si O O O O O O O Hf Hf O O O Hf O O O Hf O Hf Hf O O O O Hf O Hf O O Hf O Hf O Hf O O Hf O Hf O O O O O O Hf O O O O Hf Hf Hf O O O O O Hf O Hf O O O Hf Hf Hf O O Hf O Hf O O O O O Al O O Ge O Al O O O O O Al Al O Ge O Al O Al O O", "tags": "010101000100110001111001111100000010100001110011001100111000000011110011212111122111122221111111211112222122122221112211222111121211211221221121111111111111111111111", "positions_angstrom": [[1.491, 1.993, 9.07], [2.15, 4.309, 10.199], [9.067, 2.102, 5.565], [7.19, 2.444, 13.904], [9.126, 8.83, 7.722], [6.156, 5.585, 12.987], [10.117, 4.784, 8.446], [3.852, 3.66, 6.734], [1.049, 8.034, 7.789], [4.895, 8.498, 10.42], [8.272, 7.332, 5.722], [5.706, 0.946, 8.292], [7.488, 2.222, 9.911], [0.447, 10.106, 9.227], [5.2, 6.271, 7.348], [8.322, 10.027, 5.527], [3.523, 3.583, 8.294], [0.687, 0.95, 10.075], [2.413, 5.693, 10.958], [1.106, 5.66, 11.943], [7.45, 7.664, 10.729], [2.605, 4.09, 5.821], [10.39, 8.672, 8.725], [1.526, 0.754, 11.443], [9.237, 6.37, 12.187], [8.557, 2.392, 11.151], [6.396, 8.905, 10.897], [10.136, 5.073, 11.553], [1.323, 4.971, 6.196], [8.034, 4.657, 5.918], [4.728, 7.453, 6.342], [4.507, 6.543, 8.796], [7.152, 0.854, 9.043], [3.943, 8.838, 6.638], [2.53, 7.165, 10.224], [4.949, 4.838, 6.644], [10.034, 5.09, 9.97], [9.481, 3.463, 7.742], [6.614, 1.457, 5.846], [8.233, 0.871, 7.824], [0.058, 4.29, 5.456], [7.092, 10.07, 9.994], [2.92, 2.12, 13.38], [3.814, 7.832, 9.434], [1.112, 4.947, 7.824], [1.286, 8.006, 6.176], [9.756, 1.467, 10.609], [3.557, 2.124, 10.732], [4.82, 10.1, 6.211], [6.773, 6.34, 7.609], [9.354, 3.702, 11.821], [9.992, 7.89, 10.1], [9.26, 3.594, 6.125], [5.319, 1.043, 6.701], [2.746, 2.949, 9.564], [3.943, 5.04, 14.361], [2.995, 1.198, 12.018], [9.29, 6.03, 7.807], [9.034, 8.709, 6.098], [0.013, 8.662, 5.448], [8.076, 6.075, 6.725], [2.578, 8.879, 5.788], [1.52, 6.485, 5.699], [8.101, 0.973, 6.201], [6.25, 9.237, 12.438], [4.596, 5.857, 13.036], [8.934, 7.839, 11.322], [9.048, 9.001, 12.416], [3.565, 8.89, 8.217], [4.25, 2.17, 6.305], [3.718, 10.321, 12.383], [7.653, 2.036, 12.409], [7.404, 5.538, 22.478], [0.426, 3.122, 18.161], [4.691, 5.775, 22.578], [5.219, 8.961, 18.978], [8.957, 4.55, 17.256], [5.878, 3.783, 19.157], [7.906, 9.072, 15.372], [4.808, 1.872, 22.617], [8.715, 0.424, 22.62], [7.649, 1.093, 14.679], [9.557, 0.284, 17.689], [8.906, 2.577, 18.293], [4.281, 3.643, 17.229], [7.473, 7.466, 21.791], [1.909, 3.731, 21.008], [5.77, 7.488, 23.01], [0.489, 3.655, 22.597], [3.64, 6.133, 17.064], [5.906, 7.052, 18.431], [5.45, 2.07, 18.187], [2.456, 7.649, 15.558], [3.884, 2.924, 14.902], [8.734, 1.484, 20.146], [3.831, 9.573, 20.453], [10.066, 9.246, 22.413], [3.297, 1.328, 18.729], [4.593, 5.371, 18.707], [1.252, 10.187, 19.229], [10.576, 4.199, 16.033], [8.532, 8.224, 23.184], [8.818, 6.348, 20.646], [9.682, 5.275, 22.171], [6.199, 2.122, 21.184], [6.313, 0.114, 15.762], [3.222, 2.282, 21.535], [5.402, 5.562, 20.763], [5.965, 0.36, 19.281], [2.837, 5.188, 22.014], [3.486, 0.164, 22.777], [8.991, 9.179, 20.702], [6.893, 4.044, 21.029], [9.786, 2.314, 15.969], [0.795, 8.788, 17.1], [6.36, 9.274, 17.306], [10.765, 6.935, 22.657], [4.681, 9.102, 22.247], [9.993, 9.046, 18.804], [2.376, 2.968, 17.783], [5.139, 3.822, 23.092], [5.999, 0.183, 22.737], [8.526, 3.462, 22.076], [3.482, 9.073, 17.776], [0.604, 7.444, 19.34], [9.677, 5.702, 18.837], [3.163, 6.823, 19.517], [9.893, 1.967, 21.954], [7.685, 3.845, 14.535], [0.714, 0.518, 22.564], [7.232, 1.908, 17.41], [2.092, 7.204, 17.762], [7.335, 0.282, 21.111], [7.231, 7.559, 16.64], [4.762, 1.403, 16.315], [3.385, 7.516, 22.473], [2.195, 0.386, 21.044], [10.573, 10.183, 14.891], [1.801, 6.993, 21.266], [6.306, 8.936, 20.844], [0.901, 2.003, 20.544], [0.512, 5.212, 20.516], [1.343, 8.962, 21.38], [8.809, 7.501, 17.998], [6.884, 5.392, 14.556], [2.01, 3.457, 15.867], [8.455, 4.096, 19.593], [2.438, 10.435, 17.978], [5.567, 2.582, 13.978], [9.135, 9.263, 14.134], [0.762, 5.731, 17.342], [2.883, 4.19, 19.294], [10.478, 4.963, 14.271], [8.2, 6.456, 15.033], [1.725, 0.919, 16.688], [1.03, 8.601, 15.359], [3.967, 6.643, 15.378], [3.823, 5.488, 11.702], [10.465, 0.777, 16.266], [5.812, 6.4, 15.668], [4.709, 9.166, 13.223], [4.238, 7.384, 13.558], [9.592, 6.371, 14.016], [4.989, 9.604, 14.854], [10.33, 7.871, 14.369]]}, "run_times": ["melt and quench of 2 cells with the learned potential PET-MAD, 64 runs (165 atoms): 2,256 to 6,742 s each on 4 vCPUs (AMD EPYC, Intel Xeon).", "r²SCAN relaxation, 128 runs (165 atoms): 96 to 715 s each on 16 vCPUs (AMD EPYC, Intel Xeon).", "HSE06 single point, 4 runs (165 atoms): 383 to 537 s each on 16 vCPUs (AMD EPYC)."]}